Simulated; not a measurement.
{"formula": "K2Mg3S4", "space_group": "P2/c", "property": "band gap", "method": {"name": "HSE06, without phonons or spin–orbit coupling, but for the values that name the coupling", "program": "dft", "known_error": "In our tests on crystals other than halides to which it gave 4 to 6 eV, HSE06 missed 14 measured band gaps by 0.4 eV on average, nearly always too narrow, and 28 edges of absorption by as much, either way."}, "notes": ["HSE06's band edges were sought on its k-mesh, at points where the ground state's bands lie at or near their edges, and where its own levels pointed to a narrower gap. So a place that symmetry doesn't fix is usually taken from those bands, and is only rough.", "Coordinates of k are in the reciprocal axes of the conventional cell."], "structure": {"cell": {"a": 7.293, "b": 5.985, "c": 11.008, "beta": 112.14}, "sites": [["K", "2a", 0, 0, 0], ["K", "2e", 0, 0.4983, 0.25], ["Mg", "2f", 0.5, 0.7506, 0.25], ["Mg", "4g", 0.4993, 0.25, 0.0294], ["S", "4g", 0.2887, 0.0329, 0.8319], ["S", "4g", 0.2886, 0.4656, 0.5624]], "relaxed_in": "r²SCAN+rVV10", "starting_structure": "a calculated one from the Open Quantum Materials Database"}, "values": {"band_gap_eV": 4.21, "gap_type": "indirect", "valence_top_at": "near k = (0, 0.33, 0)", "conduction_bottom_at": "Γ", "least_direct_gap_eV": 4.34, "least_direct_gap_at": "Γ", "band_gap_with_spin_orbit_eV": 4.21}, "ground_state": {"method": "r²SCAN+rVV10", "program": "dft", "energy_above_hull_meV_per_atom": 20, "band_gap_eV": 3.76, "magnetic_order": "none"}, "notes_on_the_results": {"notes": ["Spin–orbit coupling doesn't change the gap in r²SCAN on this structure, and so is taken not to change HSE06's."]}, "run_times": {"this_property": ["HSE06 single point with band energies (18 atoms, 12 k-points, bands at 8 k-points): 26 s on 16 vCPUs (AMD EPYC).", "r²SCAN single point (18 atoms, 24 k-points): 13 s on 4 vCPUs (Intel Xeon).", "r²SCAN single point (18 atoms, 96 k-points): 7 s on 16 vCPUs (AMD EPYC).", "r²SCAN single point with band energies (18 atoms, 24 k-points, bands at 64 k-points): 8 s on 16 vCPUs (AMD EPYC).", "r²SCAN single point with band energies (18 atoms, 24 k-points, bands at 15 k-points): 21 s on 4 vCPUs (Intel Xeon).", "r²SCAN+SOC single point with band energies (18 atoms, 24 k-points, with a search for the band edges over many further k-points): 20 s on 16 vCPUs (AMD EPYC).", "Together these used 19 vCPU-minutes.", "Of these, the runs added for a study of the band edges with spin–orbit coupling (methods run: r²SCAN, r²SCAN+SOC) used 12 vCPU-minutes.", "A calculation may also rest on runs that weren't added for it."]}}